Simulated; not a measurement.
{"material": "amorphous SiO₂/largely crystalline HfO₂ with an oxide layer of 50% C and 50% Gd", "family": "dipole layers between amorphous silica and largely crystalline hafnia", "design": {"dopant": "Gd", "codopant": "C", "share": 50}, "added_cations_1e14_per_cm2": {"C": 3.63, "Gd": 3.63}, "method": "Learned potentials made this structure. NEP89 quenched the two films, and PET-MAD relaxed them, and then, with every mass set to 25 u, melted the middle of the stack at 5000 K, held it at 3200 K for 4.5 ps, cooled it to 1400 K in 9 ps and then to 100 K, and relaxed it. r²SCAN in VASP at 420 eV (PAW, Γ point, dipole correction) then relaxed it for up to 12 steps, towards 0.12 eV/Å. Atoms tagged 0 stayed where the potentials put them, and those tagged 2 moved as one body. A threshold shift is the vacuum step of a blank, which is the same stack with a layer of HfO₂, less this stack's. The learned potential is poor for open 4f shells, so it melted Y in place of Gd, and only the DFT relaxation tells the two apart. There Gd is trivalent, with its 4f electrons held in the core, so their levels are left out of the gap. In trials with C alone, no chain of bonds joined the silica to the hafnia in 12 of 16 cells. The shift of such a cell is that of two separate faces with the oxide between them, and not of a bonded gate stack. About half of the carbon was free CO₂. Our DFT code has no PAW file of Eu, Gd or Yb with 4f in the core, so VASP calculated these cells. The undoped ones are our DFT code's.", "check_against_measurements": "This method missed its check: for six elements, differences between mean shifts were 0.32 V off, where 0.25 was allowed and predicting no change gives 0.44. That supports a large change's direction, and not its size. The other quantities are unchecked. No measured shift was compared for C. Measured with Gd alone, in other stacks: about −0.35 V from a cap of unknown dose, though +0.11 V without the gate's silicon overlayer (Caraveo-Frescas et al., Applied Physics Letters, 2012).", "limits": "There is no silicon channel, gate metal or fixed charge, and the layer was put at the interface by hand. The potentials have no explicit long-range electrostatics. PET-MAD's energies favour large dipoles more than r²SCAN's do, so it probably exaggerates differences between layers. The slab's free faces can set its gap. The melt's height is fixed by an assumed volume for each oxide, which the added thickness mostly repeats.", "note": "This is one small glass. Its step scatters from glass to glass by 0.6 to 1.2 V, depending on the layer, so only the mean of many is a prediction. A state's shares are of its weight inside VASP's PAW spheres, and another division would give other shares.", "zero_of_the_shifts": "The blank only adds HfO₂ to HfO₂, which should shift nothing, yet its vacuum step lies 0.26 ± 0.05 V from that of the stack with no layer, for an unknown cause. So the zero of these shifts is unsure by about that much, and those from the blank were mostly more negative than the measured ones.", "threshold_shift_of_all_cells_V": {"mean": -0.53, "standard_error": 0.09, "cells": 125, "mean_from_the_stack_with_no_layer": -0.276}, "r2SCAN": {"vacuum_step_hafnia_less_silica_eV": 1.216, "slab_gap_eV": 3.419, "highest_filled_state_shares": {"O": 0.93, "Si": 0.0, "Hf": 0.07, "Gd": 0.0, "C": 0.0}, "lowest_empty_state_shares": {"O": 0.43, "Si": 0.24, "Hf": 0.01, "Gd": 0.31, "C": 0.01}, "threshold_shift_V": -1.669, "largest_force_left_eV_per_angstrom": 0.212, "dopants": {"C": {"effective_coordination_number": 2.7, "oxygen_bond_angstrom": 1.257, "share_of_its_oxygens_on_Si": 0.18, "share_of_its_oxygens_on_Hf": 0.27}, "Gd": {"effective_coordination_number": 5.22, "oxygen_bond_angstrom": 2.293, "share_of_its_oxygens_on_Si": 0.37, "share_of_its_oxygens_on_Hf": 0.42}}, "Si_O_Si_bridges": 41, "oxygens_on_one_Si": 15, "O_O_bonds": 0}, "structure_from_the_learned_potentials": {"cell_angstrom": [10.5, 10.5, 30.0], "elements": "O O Si Si Si O O O Si O O Si O O Si O Si O Si Si O O O O O Si O Si O O O O Si O Si Si O O Si O O O O Si O O O O O O Si O O Si O O O O O O Si O Si O Si Si O O O Si Si O O O O O O O Hf O O Hf O Hf O Hf Hf O Hf O Hf Hf O O Hf O O O Hf O O O O O O Hf O O Hf O O Hf O O Hf O Hf O Hf O Hf Hf Hf O Hf O Hf O O O Hf O O O O O O O O O Hf O O Hf Gd O O O Gd Gd O C C O O O C O O O Gd O O O C O", "tags": "1110001110011001101110100001111000000010001001111010111100111110101110002211112111212211122112112221222112211121111121111221221112121211221111121111111111111111111111", "positions_angstrom": [[7.428, 2.233, 14.867], [9.843, 0.789, 10.588], [0.84, 6.459, 11.03], [5.177, 0.056, 6.894], [10.236, 8.836, 7.28], [8.065, 0.122, 8.593], [3.257, 3.673, 12.358], [3.898, 1.186, 10.227], [5.952, 3.804, 18.133], [1.141, 4.42, 7.673], [4.697, 5.555, 5.713], [1.651, 3.754, 12.659], [0.813, 2.33, 12.38], [2.021, 5.082, 5.309], [1.091, 3.98, 6.107], [1.834, 7.713, 11.433], [8.303, 1.218, 15.809], [6.965, 6.523, 6.857], [9.128, 10.094, 9.704], [4.512, 4.223, 9.203], [0.99, 6.241, 9.436], [5.476, 10.496, 8.457], [8.115, 6.852, 9.256], [4.266, 1.364, 6.495], [8.49, 2.088, 6.864], [3.159, 6.142, 5.839], [2.283, 10.496, 5.523], [4.941, 10.443, 10.024], [1.13, 5.088, 11.868], [1.534, 2.281, 10.075], [5.303, 9.776, 16.567], [9.384, 10.019, 6.484], [2.674, 8.983, 6.037], [4.204, 9.258, 6.614], [2.622, 1.268, 6.507], [8.585, 3.684, 6.52], [8.774, 4.814, 7.701], [2.877, 6.382, 7.426], [2.838, 1.864, 9.238], [6.706, 0.15, 6.288], [2.934, 7.616, 5.155], [1.292, 8.655, 6.869], [1.646, 10.394, 11.398], [8.154, 0.487, 7.015], [1.854, 2.555, 5.929], [8.449, 9.054, 10.754], [3.258, 5.181, 9.576], [7.058, 6.659, 14.296], [5.252, 3.887, 10.596], [9.471, 7.399, 7.087], [4.865, 3.79, 12.174], [7.084, 4.106, 5.93], [7.144, 6.952, 11.641], [0.806, 1.282, 11.129], [6.014, 0.055, 11.205], [5.658, 2.656, 12.954], [10.009, 3.853, 5.674], [5.543, 4.683, 8.077], [3.844, 9.176, 10.271], [9.8, 6.869, 11.336], [8.401, 7.423, 10.729], [5.552, 5.134, 12.909], [2.642, 9.107, 11.358], [2.164, 1.002, 8.067], [6.252, 6.624, 12.931], [2.068, 5.464, 8.49], [1.384, 3.893, 14.235], [3.677, 3.02, 8.514], [6.447, 4.647, 16.806], [8.352, 6.4, 7.719], [6.032, 5.204, 6.603], [10.206, 9.215, 8.86], [9.334, 3.339, 23.2], [1.828, 10.199, 22.581], [1.489, 9.426, 19.071], [2.103, 2.38, 16.658], [9.38, 8.572, 17.371], [2.223, 6.784, 18.962], [3.271, 8.6, 23.03], [2.382, 3.496, 19.303], [7.737, 4.397, 21.257], [0.471, 10.431, 20.826], [9.913, 8.683, 24.845], [5.778, 3.615, 21.814], [1.859, 1.604, 24.506], [3.04, 1.563, 22.843], [8.784, 8.5, 19.336], [3.833, 0.396, 18.578], [3.405, 2.349, 18.104], [4.088, 3.381, 22.996], [8.645, 1.42, 22.996], [0.948, 3.379, 20.69], [7.045, 9.039, 18.295], [6.769, 4.755, 23.741], [5.894, 0.186, 21.894], [5.455, 4.092, 19.789], [9.725, 7.033, 22.959], [7.171, 7.746, 24.771], [5.896, 6.619, 23.82], [2.818, 8.227, 21.098], [9.839, 10.174, 22.705], [1.464, 3.555, 22.707], [1.94, 8.651, 24.66], [6.838, 2.072, 22.534], [9.241, 4.682, 15.345], [0.585, 6.926, 24.42], [1.682, 6.815, 22.721], [1.81, 1.552, 21.018], [6.127, 7.614, 20.778], [7.595, 3.59, 18.67], [1.851, 5.03, 24.729], [5.929, 0.228, 18.485], [3.48, 9.284, 12.836], [4.673, 1.732, 21.337], [8.664, 1.791, 19.222], [7.588, 9.042, 21.074], [8.678, 5.243, 22.961], [7.599, 6.722, 19.604], [0.596, 3.312, 15.904], [10.102, 6.676, 19.034], [1.019, 6.869, 20.689], [2.982, 5.176, 23.021], [0.471, 3.388, 24.401], [4.83, 7.535, 12.756], [8.341, 8.542, 23.366], [9.855, 1.422, 24.688], [3.381, 8.858, 19.233], [10.216, 5.161, 21.148], [9.686, 1.738, 21.135], [7.338, 10.336, 23.364], [3.77, 5.366, 19.538], [9.875, 5.213, 24.741], [9.565, 10.491, 19.315], [5.355, 8.391, 22.583], [7.354, 6.858, 22.361], [5.166, 9.544, 20.201], [3.901, 6.766, 24.081], [4.266, 0.024, 23.268], [5.334, 7.614, 16.163], [10.327, 8.477, 20.836], [8.735, 5.043, 19.655], [2.345, 5.148, 21.015], [4.861, 5.669, 21.772], [0.647, 10.272, 24.294], [6.553, 0.76, 13.231], [5.484, 2.218, 17.811], [5.474, 9.382, 13.802], [10.068, 3.38, 19.118], [6.95, 4.384, 14.885], [7.546, 8.452, 16.139], [0.48, 5.384, 16.492], [2.818, 0.411, 14.933], [4.633, 8.755, 13.14], [4.227, 4.3, 17.813], [9.713, 6.901, 15.486], [4.74, 7.115, 19.342], [4.709, 8.603, 16.596], [3.502, 8.507, 17.093], [8.003, 10.316, 14.983], [6.98, 1.065, 20.013], [0.81, 7.692, 17.439], [1.928, 10.23, 15.219], [9.82, 1.824, 15.84], [7.833, 1.062, 17.372], [9.932, 5.708, 15.742], [3.705, 1.091, 14.624]]}, "structure_after_r2SCAN": {"cell_angstrom": [10.5, 10.5, 30.0], "elements": "O O Si Si Si O O O Si O O Si O O Si O Si O Si Si O O O O O Si O Si O O O O Si O Si Si O O Si O O O O Si O O O O O O Si O O Si O O O O O O Si O Si O Si Si O O O Si Si O O O O O O O Hf O O Hf O Hf O Hf Hf O Hf O Hf Hf O O Hf O O O Hf O O O O O O Hf O O Hf O O Hf O O Hf O Hf O Hf O Hf Hf Hf O Hf O Hf O O O Hf O O O O O O O O O Hf O O Hf Gd O O O Gd Gd O C C O O O C O O O Gd O O O C O", "tags": "1110001110011001101110100001111000000010001001111010111100111110101110002211112111212211122112112221222112211121111121111221221112121211221111121111111111111111111111", "positions_angstrom": [[7.316, 2.184, 14.802], [9.785, 0.798, 10.567], [0.78, 6.421, 11.048], [5.177, 0.056, 6.894], [10.236, 8.836, 7.28], [8.065, 0.122, 8.593], [3.146, 3.651, 12.386], [3.87, 1.184, 10.206], [5.543, 3.715, 17.941], [1.141, 4.42, 7.673], [4.697, 5.555, 5.713], [1.541, 3.736, 12.74], [0.736, 2.32, 12.356], [2.021, 5.082, 5.309], [1.091, 3.98, 6.107], [1.741, 7.711, 11.412], [8.104, 1.119, 15.753], [6.965, 6.523, 6.857], [9.11, 10.077, 9.711], [4.497, 4.21, 9.187], [0.973, 6.196, 9.449], [5.476, 10.496, 8.457], [8.087, 6.853, 9.237], [4.266, 1.364, 6.495], [8.49, 2.088, 6.864], [3.159, 6.142, 5.839], [2.283, 10.496, 5.523], [4.873, 10.404, 9.999], [1.059, 5.078, 11.919], [1.487, 2.295, 10.05], [4.872, 9.592, 16.425], [9.384, 10.019, 6.484], [2.674, 8.983, 6.037], [4.204, 9.258, 6.614], [2.622, 1.268, 6.507], [8.585, 3.684, 6.52], [8.774, 4.814, 7.701], [2.877, 6.382, 7.426], [2.807, 1.883, 9.243], [6.706, 0.15, 6.288], [2.934, 7.616, 5.155], [1.292, 8.655, 6.869], [1.581, 10.402, 11.322], [8.154, 0.487, 7.015], [1.854, 2.555, 5.929], [8.426, 9.029, 10.738], [3.26, 5.185, 9.564], [6.886, 6.683, 14.229], [5.178, 3.836, 10.585], [9.471, 7.399, 7.087], [4.742, 3.798, 12.157], [7.084, 4.106, 5.93], [7.074, 6.919, 11.588], [0.745, 1.297, 11.104], [5.918, -0.048, 11.195], [5.602, 2.732, 12.942], [10.009, 3.853, 5.674], [5.543, 4.683, 8.077], [3.727, 9.171, 10.171], [9.732, 6.816, 11.321], [8.351, 7.402, 10.727], [5.385, 5.172, 12.813], [2.547, 9.098, 11.289], [2.164, 1.002, 8.067], [6.126, 6.624, 12.846], [2.068, 5.464, 8.49], [1.216, 3.793, 14.303], [3.638, 3.03, 8.485], [6.081, 4.576, 16.628], [8.352, 6.4, 7.719], [6.032, 5.204, 6.603], [10.206, 9.215, 8.86], [8.887, 3.274, 22.926], [1.382, 10.135, 22.308], [1.084, 9.376, 18.831], [1.926, 2.154, 16.541], [8.928, 8.369, 17.11], [1.824, 6.721, 18.757], [2.824, 8.535, 22.756], [1.868, 3.535, 18.966], [7.308, 4.324, 20.997], [0.06, 10.357, 20.572], [9.466, 8.619, 24.571], [5.359, 3.569, 21.607], [1.412, 1.54, 24.233], [2.593, 1.499, 22.57], [8.402, 8.391, 19.114], [3.458, 0.269, 18.402], [3.066, 2.23, 18.101], [3.641, 3.317, 22.722], [8.199, 1.356, 22.722], [0.518, 3.33, 20.423], [6.637, 8.942, 18.132], [6.323, 4.691, 23.467], [5.435, 0.131, 21.67], [5.019, 3.992, 19.59], [9.278, 6.969, 22.685], [6.725, 7.682, 24.498], [5.449, 6.555, 23.546], [2.39, 8.172, 20.848], [9.392, 10.11, 22.431], [1.017, 3.491, 22.433], [1.493, 8.587, 24.386], [6.374, 2.007, 22.316], [9.098, 4.561, 15.192], [0.138, 6.861, 24.146], [1.236, 6.75, 22.448], [1.411, 1.5, 20.677], [5.721, 7.551, 20.531], [7.176, 3.484, 18.471], [1.405, 4.966, 24.456], [5.539, 0.119, 18.32], [3.402, 9.293, 12.742], [4.216, 1.658, 21.048], [8.245, 1.715, 19.057], [7.221, 8.919, 20.841], [8.232, 5.178, 22.687], [7.191, 6.631, 19.378], [0.405, 3.16, 15.992], [9.694, 6.586, 18.819], [0.584, 6.775, 20.446], [2.536, 5.111, 22.747], [0.024, 3.323, 24.127], [4.727, 7.532, 12.563], [7.895, 8.478, 23.093], [9.408, 1.358, 24.414], [2.97, 8.779, 19.021], [9.778, 5.072, 20.892], [9.291, 1.687, 20.887], [6.892, 10.272, 23.09], [3.349, 5.309, 19.304], [9.428, 5.149, 24.467], [9.124, 10.393, 19.104], [4.909, 8.326, 22.309], [6.901, 6.779, 22.11], [4.775, 9.459, 19.984], [3.454, 6.702, 23.808], [3.82, -0.041, 22.994], [4.73, 7.472, 15.811], [9.953, 8.405, 20.586], [8.313, 4.966, 19.404], [1.916, 5.073, 20.76], [4.425, 5.606, 21.521], [0.2, 10.208, 24.02], [6.342, 0.736, 13.276], [5.094, 2.109, 17.645], [5.359, 9.268, 13.792], [9.654, 3.288, 18.831], [6.794, 4.319, 14.756], [7.034, 8.4, 15.97], [0.265, 5.218, 16.494], [2.826, 0.507, 14.666], [4.529, 8.712, 13.052], [3.846, 4.199, 17.626], [9.807, 6.725, 15.158], [4.331, 7.054, 19.092], [4.181, 8.461, 16.349], [2.974, 8.414, 16.858], [7.759, 10.259, 14.879], [6.568, 0.967, 19.835], [0.477, 7.636, 17.189], [1.86, 10.376, 14.821], [9.635, 1.668, 15.874], [7.469, 0.948, 17.233], [9.854, 5.553, 15.572], [3.802, 1.121, 14.434]]}, "run_times": ["melt and quench of 2 cells with the learned potential PET-MAD, 64 runs (166 atoms): 3,452 to 7,091 s each on 4 vCPUs (AMD EPYC).", "r²SCAN relaxation in VASP, 126 runs (166 atoms): 1,033 to 8,499 s each on 16 vCPUs (AMD EPYC, Intel Xeon).", "HSE06 single point in VASP, 4 runs (166 atoms): 1,476 to 3,916 s each on 16 vCPUs (AMD EPYC)."]}